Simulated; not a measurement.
{"formula": "Y4MgZn5", "space_group": "P4/mmm", "property": "orbital make-up of the electronic states", "method": {"name": "r²SCAN, with Löwdin's projections of the states", "program": "our DFT code", "known_error": "In our tests on 61 crystals, our DFT code and VASP agreed within 0.05 eV on a centre and 1 point on a share nine times in ten, but another choice of orbitals often changes a share by 10 to 60% of itself, and typically moves a centre by 0.1 eV, or by 0.3 for an early metal's d and 0.7 for a metal's p."}, "notes": ["Our DFT code projects the states on free atoms' orbitals, made orthogonal by Löwdin's method, and our own script averages over energy, so counts and shares are approximate.", "A shell's centre is the mean energy of the middle 80% of its filled states, over all its element's atoms, and its marks are the means around their 10% and 90% points. Its count includes its share of the bonds, so a formally empty shell has one too.", "In our tests against measurement (in arXiv:1505.05245 and arXiv:2007.11150), r²SCAN put the d states of Zn and Cd 1.6 to 3.2 eV too high.", "Energies are from the Fermi level, and states are counted down to −17 eV. A shell may have gaps between its marks, so its centre is a mean and needn't be a level. Weight in a distant band can pull a mark far out, and the centre too.", "Densities of states are of both spins, and are converged to about 5%, except beside narrow peaks and in dips. Those at the Fermi level are averaged over about 0.1 eV, so beside a steep edge they take in its tail.", "The rest of the states lies in shells that aren't named, such as most elements' outer s, or in no orbital, as between the atoms. Most metals' empty p shells aren't projected on, so their neighbours' counts and shares take in part of that weight.", "The d shell of Y is wide enough to take in part of the neighbours' states, so its weight in the filled states and at the Fermi level can be too high."], "structure": {"cell": {"a": 3.512, "c": 17.508}, "sites": [["Y", "2g", 0, 0, 0.1921], ["Y", "2g", 0, 0, 0.3972], ["Mg", "1a", 0, 0, 0], ["Zn", "1d", 0.5, 0.5, 0.5], ["Zn", "2h", 0.5, 0.5, 0.0857], ["Zn", "2h", 0.5, 0.5, 0.2953]], "relaxed_in": "r²SCAN", "starting_structure": "a calculated one from the Alexandria database"}, "values": {"filled_shells": {"Y 4d": {"electrons_per_atom": 2.6, "centre_eV": -1.78, "lower_mark_eV": -4.8, "upper_mark_eV": -0.3}, "Zn 3d": {"electrons_per_atom": 9.9, "centre_eV": -7.28, "lower_mark_eV": -7.5, "upper_mark_eV": -7.1}}, "states_at_the_fermi_level_per_eV_per_atom": 0.73, "mean_states_per_eV_per_atom_in_ranges_from_the_fermi_level": {"−1.5 to 0 eV": 0.61, "−0.3 to 0 eV": 0.61, "0 to 0.3 eV": 0.68, "0 to 1.5 eV": 0.62}, "shares_at_the_fermi_level_percent": {"Y 4d": 72, "Zn 3d": 1, "the rest": 27}, "states_at_the_fermi_level_per_eV_per_atom_of_its_element": {"Y 4d": 1.3, "Zn 3d": 0.018}}, "ground_state": {"method": "r²SCAN", "program": "our DFT code", "energy_above_hull_meV_per_atom": 61, "magnetic_order": "none"}, "notes_on_the_results": {"notes": ["Within 1.5 eV of the Fermi level the density of states, per eV and atom and averaged over about 0.1 eV, is highest (0.85) at +1.40 eV. Within 1.5 eV of the Fermi level it is lowest (0.44) at +0.75 eV."]}, "run_times": {"this_property": ["Our DFT code, r²SCAN single point with density of states (10 atoms, 300 k-points, 1,444-point k-mesh for the density of states): 18 s on 16 vCPUs (AMD EPYC)."]}}